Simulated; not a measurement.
{"formula": "Y4CoPt3", "space_group": "Pmm2", "property": "plasma frequency and Fermi velocity", "method": {"name": "r²SCAN", "program": "The DFT code and BoltzTraP2 26.3.1", "known_error": "In our tests on 28 metals, its plasma frequencies missed the measured ones by 13% in the median and were mostly too high, most of all in the magnets Fe and FeSn, at 1.7 and 2.6 times the measured."}, "notes": ["BoltzTraP2 interpolated the bands from 504 irreducible k-points. The sums over the Fermi surface are at 300 K, without spin–orbit coupling. The plasma frequency is Drude's, unscreened. All electrons are taken to have one mean free path λ, which isn't calculated. Correlations that make electrons heavier are left out.", "These are the figures of the magnetic order that is given, and can change much with that order.", "The remaining notes are on the crystal's structure and ground state.", "r²SCAN puts the magnetic metals Cr, Fe and Co too low in energy beside many of their compounds, so one that has been made can seem unstable, most of all where that element is among its competing phases.", "r²SCAN can give a metal moments that are too large, or that the real one lacks, and can choose the wrong order."], "values": {"plasma_frequency_eV": 3.39, "rms_fermi_velocity_1e5_m_per_s": 3.66, "resistivity_times_mean_free_path_1e-16_ohm_m2": 18.1, "lowest_plasma_frequency_eV": 2.48, "highest_plasma_frequency_eV": 4.03, "resistivity_times_mean_free_path_along_best_axis_1e-16_ohm_m2": 13.6, "resistivity_times_mean_free_path_along_worst_axis_1e-16_ohm_m2": 33.4, "spin_polarisation_of_current_percent": 39}, "structure": {"cell": {"a": 3.862, "b": 4.258, "c": 10.744}, "sites": [["Y", "1a", 0, 0, 0], ["Y", "1b", 0, 0.5, 0.2841], ["Y", "1c", 0.5, 0, 0.5037], ["Y", "1d", 0.5, 0.5, 0.782], ["Pt", "1a", 0, 0, 0.7302], ["Pt", "1b", 0, 0.5, 0.5541], ["Pt", "1c", 0.5, 0, 0.2178], ["Co", "1d", 0.5, 0.5, 0.0748]], "relaxed_in": "r²SCAN", "starting_structure": "a guess, made by putting other elements into a known structure and scaling its cell"}, "ground_state": {"method": "r²SCAN", "program": "dft", "energy_above_hull_meV_per_atom": 61, "magnetic_order": "ferromagnetic"}, "notes_on_the_results": {"notes": ["The plasma frequency is 4.03 eV along b, 3.46 along a and 2.48 along c, with a root mean square of 3.39.", "The resistivity times λ is 13.6 × 10⁻¹⁶ Ω m² along b, 16.0 along a and 33.4 along c, with a harmonic mean of 18.1.", "The mean plasma frequency is 2.82 eV for the majority spin and 1.87 eV for the minority spin, which add in squares. In these sums the two spins have 0.34 and 0.38 states per eV and atom, with root-mean-square velocities of 4.42 and 2.79 × 10⁵ m/s. With one relaxation time, the current's spin polarisation is 39%, in favour of the majority spin."]}, "run_times": {"this_property": ["r²SCAN single point with band energies, 5 runs (8 atoms, 528 k-points, spin-polarised): from 29 s (bands at 216 k-points) to 53 s (bands at 320 k-points) on 16 vCPUs (AMD EPYC), summing to 3.6 min.", "BoltzTraP2, band interpolation and Boltzmann transport, 3 runs (8 atoms, 13 bands): from 7 s (90 irreducible k-points) to 10 s (504 irreducible k-points) on 4 vCPUs (AMD EPYC), summing to 25 s.", "Together these used 59 vCPU-minutes."]}}